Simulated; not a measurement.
{"formula": "MnIn2SbO8", "space_group": "Cmmm", "property": "plasma frequency and Fermi velocity", "method": {"name": "r²SCAN+U (U = 1.7 eV on Mn)", "program": "The DFT code and BoltzTraP2 26.3.1", "known_error": "In our tests on 28 metals, its plasma frequencies missed the measured ones by 13% in the median and were mostly too high, most of all in the magnets Fe and FeSn, at 1.7 and 2.6 times the measured."}, "notes": ["BoltzTraP2 interpolated the bands from 616 irreducible k-points. The sums over the Fermi surface are at 300 K, without spin–orbit coupling. The plasma frequency is Drude's, unscreened. All electrons are taken to have one mean free path λ, which isn't calculated. Correlations that make electrons heavier are left out.", "These figures depend on the U, and this method can leave a real Mott insulator metallic.", "These are the figures of the magnetic order that is given, and can change much with that order.", "The remaining notes are on the crystal's structure and ground state.", "r²SCAN+U can choose the wrong magnetic order, or give one to a crystal that really has none."], "caution": "Some of these results are doubtful; see the notes after them.", "structure": {"cell": {"a": 6.641, "b": 6.814, "c": 6.255}, "sites": [["Mn", "2a", 0, 0, 0], ["In", "4l", 0, 0.5, 0.2475], ["Sb", "2d", 0, 0, 0.5], ["O", "4g", 0.2786, 0, 0], ["O", "4h", 0.2922, 0, 0.5], ["O", "8n", 0, 0.1806, 0.2412]], "relaxed_in": "r²SCAN+U (U = 1.7 eV on Mn)", "starting_structure": "a calculated one from the Alexandria database"}, "values": {"plasma_frequency_eV": 0.48, "rms_fermi_velocity_1e5_m_per_s": 0.92, "resistivity_times_mean_free_path_1e-16_ohm_m2": 206, "lowest_plasma_frequency_eV": 0.38, "highest_plasma_frequency_eV": 0.57, "resistivity_times_mean_free_path_along_best_axis_1e-16_ohm_m2": 156, "resistivity_times_mean_free_path_along_worst_axis_1e-16_ohm_m2": 328, "spin_polarisation_of_current_percent": 97}, "ground_state": {"method": "r²SCAN+U", "program": "dft", "energy_above_hull_meV_per_atom": 147, "magnetic_order": "ferromagnetic", "kind_of_order_is_decided_in_this_method": false}, "notes_on_the_results": {"notes": ["The plasma frequency is 0.57 eV along a, 0.49 along b and 0.38 along c, with a root mean square of 0.48.", "The resistivity times λ is 156 × 10⁻¹⁶ Ω m² along a, 197 along b and 328 along c, with a harmonic mean of 206.", "The mean plasma frequency is 0.48 eV for the majority spin and 0.06 eV for the minority spin, which add in squares. In these sums the two spins have 0.12 and 0.00 states per eV and atom. With one relaxation time, the current's spin polarisation is 97%, in favour of the majority spin.", "In this method it has few carriers, whose number rests on a slight overlap of the bands, so these figures are only rough.", "The remaining notes are on the crystal's structure and ground state.", "The magnetic order is undecided, since the lowest states are too close to rank with confidence.", "The crystal comes out as a metal with its U, which suits insulators: a U favours moments, and an order of charges or orbitals that would open a gap can be missed."]}, "run_times": {"this_property": ["r²SCAN+U single point with band energies, 5 runs (12 atoms, 648 k-points, spin-polarised): from 19 s (bands at 93 k-points) to 35 s (bands at 616 k-points) on 16 vCPUs (AMD EPYC), summing to 2.3 min.", "BoltzTraP2, band interpolation and Boltzmann transport, 3 runs (12 atoms): from 3 s (8 bands, 93 irreducible k-points) to 5 s (9 bands, 616 irreducible k-points) on 4 vCPUs (Intel Xeon), summing to 12 s.", "Together these used 37 vCPU-minutes."]}}